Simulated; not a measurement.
{"property": "binding energies and charge levels of a defect pair", "host": "bulk 2H-WSe₂", "formula": "WSe2", "space_group": "P6_3/mmc", "defect": "Nb on a site of W next to an interstitial H", "symbol": "Nb_W–H_i", "method": "The defects' values and the gaps are calculated by DFT, and not measured. The main ones are the hybrid HSE06's, with r²SCAN's beside them where those were obtained. The program is the DFT code, a plane-wave PAW code, at 420 eV, with one mean-value k-point in each supercell. In every functional the cell is held at the measured lattice, and the host's sites and the distances between them are r²SCAN's. At each charge r²SCAN relaxed many starts in the small cell (sites, bonds made or broken, spins and random moves), and the best of those in the main cell. HSE06 then relaxed the best few at the charges that might be stable, with further starts where a carrier might settle on one atom. Charged cells have Kumagai and Oba's correction (Phys. Rev. B 89, 195205), by our own code, with the static permittivity. Band edges are the perfect crystal's in the same functional, a hybrid's from a coarse mesh plus r²SCAN's change to a fine one, and they aren't shifted to the measured gap. As a check of the size, r²SCAN's lowest structures were relaxed again in the large cell. There is no spin–orbit coupling, dispersion term or vibrational energy. Each run's spin is collinear and fixed. Open shells with no net spin were tried only on dangling bonds in a covalent crystal, or where some moments had turned over by themselves. Holes on separate anions were mostly tried only with parallel spins, so their net spin is undecided.", "known_error": "Against 60 measured levels of pairs, most of them in Si and none a deep one in an oxide, this method's HSE06 missed by 0.09 eV on average and by at most 0.42, so close levels or spins may be in the wrong order, and 14 of the 60 came out metastable or at or beyond a band's edge. Against 18 measured binding energies HSE06 missed by 0.21 eV on average and by at most 0.74, nearly always binding too strongly. Other functionals' values weren't checked against measurements. Levels in wide-gap oxides and nitrides are probably less sure, since they move with the share of exact exchange. The large cell moved about 95% of r²SCAN's levels and bindings by 0.09 eV or less, though it tends to move a layered host's further. Searching 61 defects again, with three times the random moves, found a lower state in HSE06 for 5 of them, by 0.2 to 0.5 eV, and at 7 of 183 stable charges.", "definitions": "The two parts are nearest neighbours of their kinds of site, and an interstitial lies beside its partner or on an atom beside it. A binding energy is the separate parts' energy less the pair's, so it's positive where they attract. At a fixed charge the parts share it in the cheapest way that their counted states allow, which may leave a hole (h⁺) or an electron (e⁻) to the crystal. At a given Fermi level each has its own stable charge, and electrons come and go at that level. A neutral defect is the lowest of its neutral state and its charged ones with their carriers given to the crystal, at the band's edge or self-trapped. Each charge has the lowest sites, shape and spin that were found for it, so a level may join states on unlike sites. Levels are thermodynamic. Stable charges, structures and unlabelled values are HSE06's. A level at or just beyond an edge is of a localised state, and may lie inside the real gap, above all where HSE06's is too narrow. Another functional's values are for the same charges, from its own valence band, and may lie outside its own gap. They're left out where no such state was obtained in it, or its lowest isn't counted. A state isn't counted if a carrier has over 30% of its weight spread on the far half of the atoms, so shallow, hydrogen-like levels are missing, and such a donor or acceptor shows as charged across the gap. Nor is one in which the host breaks down at an extreme charge, by joining its anions with more holes than the parts bring or by further atoms leaving their sites, though most that have a milder charge's shape do count, as do most pairs with v_O at +2. Such states weren't searched in full. A state's energy is its cell's less the perfect cell's, with its electrons exchanged at the valence band's top and no reservoir for its atoms. Its nearest atoms are in Å from its middle. An atom's moment is the spin in its share of the cell, which can be a neighbour's dangling bond's. A small v is a vacancy.", "notes_with_values_in_HSE06_unless_they_name_another_method": ["Some of these results are doubtful; see the notes after them."], "band_gap_eV": {"HSE06": 1.45, "r2SCAN": 1.1}, "binding_energies": {"at_fixed_charge": [{"reaction": "Nb_W(-1) + H_i(+1) → Nb_W–H_i(0)", "binding_eV": {"HSE06": 0.67, "r2SCAN": 0.64, "r2SCAN_in_the_large_cell": 0.61}}], "by_fermi_level_in_HSE06": [{"fermi_level": "the valence band's top", "reaction": "Nb_W(-1) + H_i(+1) → Nb_W–H_i(0)", "binding_eV": {"HSE06": 0.67}}, {"fermi_level": "mid-gap", "reaction": "Nb_W(-1) + H_i(+1) → Nb_W–H_i(0)", "binding_eV": {"HSE06": 0.67}}, {"fermi_level": "the conduction band's bottom", "reaction": "Nb_W(-1) + H_i(0) → Nb_W–H_i(0) + e⁻", "binding_eV": {"HSE06": 0.39}}], "between_neutral_defects_in_HSE06": {"binding_eV": {"HSE06": 1.84}, "with_their_carriers_in_the_crystal": ["Nb_W(-1)"]}}, "stable_charges_in_HSE06": [0], "charge_transition_levels": [], "parts_alone": {"Nb_W": {"stable_charges_in_HSE06": [-1], "charge_transition_levels": []}, "H_i": {"stable_charges_in_HSE06": [1, 0], "charge_transition_levels": [{"transition": "(+1/0)", "above_valence_band_eV": {"HSE06": 1.18, "r2SCAN": 0.99, "r2SCAN_in_the_large_cell": 1.02}, "below_conduction_band_in_HSE06_eV": 0.27}]}}, "states": [{"method": "HSE06", "charge": 0, "stable_for_fermi_levels_eV": [0.0, 1.45], "net_spin_μB": 0, "structure": "One Nb lies on a 6-fold site of W, with 1 H at 1.98 Å, 6 Se at 2.54 to 2.58 Å and 2 W at 3.27 Å. One H lies between the sites, with 2 W at 1.89 Å and 1 Nb at 1.98 Å. Those two atoms are 1.98 Å apart.", "energy_eV": {"HSE06": 5814.376}, "of_which_Kumagai_Oba_correction_eV": 0, "nearest_atoms": ["Nb 0.86 0.49 0.00", "H -0.86 -0.49 0.00", "W -2.47 0.49 0.00", "W -0.81 -2.38 0.00", "Se -2.48 -1.43 1.67", "Se -2.48 -1.43 -1.67", "Se 2.51 1.45 -1.68", "Se 2.51 1.45 1.68", "Se 0.85 -1.46 -1.69", "Se 0.85 -1.46 1.69", "Se -0.84 1.47 1.69", "Se -0.84 1.47 -1.69", "W 4.13 0.48 0.00", "W 2.48 3.33 0.00", "W 2.49 -2.38 0.00", "W -0.81 3.34 0.00"], "next_state_found": {"method": "HSE06", "higher_by_eV": {"HSE06": 0.24}, "net_spin_μB": 0, "structure": "One Nb lies on a 6-fold site of W, with 6 Se at 2.55 to 2.56 Å and 2 W at 3.29 Å. One H lies between the sites, with 3 W at 1.90 to 1.92 Å. Those two atoms are 3.82 Å apart."}}, {"method": "HSE06", "charge": -1, "stable_for_fermi_levels_eV": null, "net_spin_μB": 1, "structure": "One Nb lies on a 6-fold site of W, with 6 Se at 2.54 to 2.68 Å. One H lies between the sites, with 1 Se at 1.63 Å. Those two atoms are 4.30 Å apart. Its largest moments, in μB, are 0.35 on Nb and 0.23 on H.", "energy_eV": {"HSE06": 5816.782}, "of_which_Kumagai_Oba_correction_eV": 0.115}, {"method": "HSE06", "charge": -2, "stable_for_fermi_levels_eV": null, "net_spin_μB": 0, "structure": "One Nb lies on a 6-fold site of W, with 1 H at 2.08 Å, 6 Se at 2.54 to 2.68 Å and 1 W at 3.22 Å. One H lies between the sites, with 1 W at 1.70 Å and 1 Se at 1.96 Å. Those two atoms are 2.08 Å apart. Of the host's other atoms, these have drawn apart: Se–W from 2.52 to 3.43 Å.", "energy_eV": {"HSE06": 5818.777}, "of_which_Kumagai_Oba_correction_eV": 0.505}], "search": {"charges_tried": [-2, -1, 0, 1, 2], "r2SCAN_relaxations_in_the_small_cell": 243, "r2SCAN_relaxations_in_the_main_cell": 23, "HSE06_relaxations": 4}, "host_crystal": {"lattice": "measured (Schutte et al., Journal of Solid State Chemistry, 1987, doi:10.1016/0022-4596(87)90057-0), with the atoms relaxed in r²SCAN", "primitive_cell_Å": ["3.2820 0.0000 0.0000", "-1.6410 2.8423 0.0000", "0.0000 0.0000 12.9600"], "atoms_Å": ["W 0.0000 1.8949 3.2400", "W 1.6410 0.9474 9.7200", "Se 0.0000 1.8949 8.0526", "Se 1.6410 0.9474 4.9074", "Se 1.6410 0.9474 1.5726", "Se 0.0000 1.8949 11.3874"], "static_permittivity_in_r2SCAN_xx_yy_zz": [14.7, 14.7, 6.8], "supercells": {"small": {"atoms": 72, "nearest_image_Å": 11.4}, "main": {"atoms": 120, "nearest_image_Å": 13.1, "matrix": [[0, -4, 0], [1, 0, 1], [-5, -3, 0]], "k_point": [0.23, 0.27, 0.25]}, "large": {"atoms": 240, "nearest_image_Å": 18.3}}}, "notes_on_the_results": {"notes_with_values_in_HSE06_unless_they_name_another_method": ["Nb_W(0) has a state whose carrier is too diffuse for this cell (33% of it is on the far half of the atoms), which isn't counted. As the cell gives it, it would be stable by up to 0.08 eV, so a level near that band may be missing."]}, "run_times": ["search of many r²SCAN relaxations, four at a time, in the small cell, 9 runs (72 to 73 atoms): 1,365 to 3,464 s each on 16 vCPUs (AMD EPYC).", "r²SCAN relaxation, in the main cell, 24 runs: 88 to 640 s each on 8 vCPUs (AMD EPYC, Intel Xeon).", "HSE06 band edges, in the primitive cell (6 atoms): 15 s on 32 vCPUs (AMD EPYC).", "r²SCAN band edges, in the primitive cell, 2 runs (6 atoms): 6 to 10 s each on 32 vCPUs (AMD EPYC).", "HSE06 relaxation, in the main cell, 5 runs: 8 to 21 s each on one H100.", "r²SCAN relaxation, in the large cell, 2 runs: 6 to 8 s each on one H100."]}